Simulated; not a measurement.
{"formula": "Y3Cu4Si2", "space_group": "C2/m", "property": "relaxed structure and formation energy", "method": {"name": "r²SCAN", "program": "dft", "known_error": "On alloys and other crystals with few anions or none in our tests, it missed measured formation enthalpies by 0.05 eV per atom and volumes by 1.5% on average. Its competing phases and elements may have used any of our builds. Put on one zero, their energies agreed within 0.13 meV per atom in nine of ten, but about one magnetic run in fifty ended in another state."}, "notes": ["A learned potential took the relaxation's first steps, and DFT finished it. No distortion of lower symmetry was looked for, except any that an order of spins or orbitals brings, so the crystal may be unstable against one.", "The hull is built from a list of measured and predicted phases of these elements, in the same method. Most of those were relaxed by a learned potential and then loosely by DFT, which in a few left the potential's cell as it was.", "In our tests the cohesive energies of 22 transition metals missed by 0.4 eV per atom on average, and a compound carries its elements' errors in proportion.", "The states at the Fermi level are averaged over about 0.1 eV.", "A label such as Y1 counts that element's sites, in the structure's order.", "The formation energy is relative to hcp Y (ferromagnetic in r²SCAN, unlike the real metal; the moments lower that metal by about 40 meV per Y atom), fcc Cu and diamond Si.", "Our list of phases has no other structure of this formula, so none was compared."], "values": {"formation_energy_eV_per_atom": -0.546, "energy_above_hull_meV_per_atom": 26, "cohesive_energy_eV_per_atom": 4.69, "band_gap_eV": 0.0, "states_at_fermi_level_per_eV_per_atom": 0.38, "unenhanced_sommerfeld_coefficient_mJ_per_K2_per_mol_of_atoms": 0.89, "density_g_per_cm3": 5.77, "volume_Å3_per_atom": 18.46, "magnetic_order": "none", "dimensions_of_bonding": 3, "is_polar": false, "nearest_neighbours_Å": {"Cu–Si": 2.37, "Y–Cu": 2.99}, "neighbours": {"Y1": "8 Cu (4 at 2.99, 2 at 3.02 and 2 at 3.10 Å), 4 Si at 3.02 Å and 2 Y at 3.70 Å", "Y2": "8 Cu at 3.01 to 3.09 Å, 4 Si (1 at 3.02, 1 at 3.03 and 2 at 3.05 Å) and 2 Y at 3.64 and 3.70 Å", "Cu1": "2 Si at 2.37 Å, 1 Cu at 2.49 Å and 6 Y (5 at 3.02 and 1 at 3.04 Å)", "Cu2": "1 Si at 2.39 Å, 2 Cu at 2.45 Å and 6 Y at 2.99 to 3.10 Å", "Si": "3 Cu (2 at 2.37 and 1 at 2.39 Å) and 6 Y (3 at 3.02, 1 at 3.03 and 2 at 3.05 Å)"}, "lowest_mixture_of_other_formulas": [{"formula": "YCuSi", "space_group": "P6_3/mmc", "share_of_atoms": 0.667, "formation_energy_eV_per_atom": -0.736, "structure_is_from": "the Materials Project"}, {"formula": "YCu2", "space_group": "Imma", "share_of_atoms": 0.333, "formation_energy_eV_per_atom": -0.244, "structure_is_from": "the Materials Project"}], "energy_above_that_mixture_meV_per_atom": 26}, "structure": {"cell": {"a": 10.369, "b": 4.126, "c": 8.164, "beta": 107.98}, "sites": [["Y", "2a", 0, 0, 0], ["Y", "4i", 0.3352, 0, 0.3345], ["Cu", "4i", 0.057, 0, 0.3862], ["Cu", "4i", 0.2814, 0, 0.9403], ["Si", "4i", 0.3904, 0, 0.7218]], "relaxed_in": "r²SCAN", "before_relaxation": {"source": "a calculated one from the Alexandria database", "space_group": "C2/m", "cell": {"a": 10.386, "b": 4.161, "c": 8.22, "beta": 108.66}, "sites": [["Y", "2a", 0, 0, 0], ["Y", "4i", 0.3348, 0, 0.3351], ["Cu", "4i", 0.0572, 0, 0.3866], ["Cu", "4i", 0.2823, 0, 0.9408], ["Si", "4i", 0.3906, 0, 0.722]]}}, "notes_on_the_results": {"notes": ["The relaxed crystal is itself among the listed phases, one from Alexandria.", "No lower state came from starting with parallel or opposed spins."]}, "run_times": {"relaxation_and_ground_state": ["The learned potential PET-MAD, first guess at the structure, which DFT may not use (9 atoms): 12 s on 4 vCPUs (AMD EPYC).", "r²SCAN single point, 4 runs (9 atoms): from 12 s (240 k-points, light settings) to 17 s (64 k-points, spin-polarised) on 4 vCPUs (AMD EPYC), summing to 58 s.", "r²SCAN single point, 9 runs: from 8 s (9 atoms, 240 k-points, spin-polarised, light settings) to 18 s (18 atoms, 120 k-points, spin-polarised, light settings) on 16 vCPUs (AMD EPYC), summing to 1.9 min.", "r²SCAN relaxation, 2 runs (9 atoms, 5 steps): 12 s (240 k-points) and 18 s (576 k-points) on 16 vCPUs (AMD EPYC).", "r²SCAN single point with band energies (9 atoms, 288 k-points, bands at 369 k-points): 9 s on 16 vCPUs (AMD EPYC).", "Together these used 45 vCPU-minutes."]}}